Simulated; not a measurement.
{"formula": "WMnAl", "space_group": "I4mm", "property": "relaxed structure and formation energy", "method": {"name": "r²SCAN", "program": "dft", "known_error": "On magnetic metals in our tests, it missed measured formation enthalpies by 0.08 eV per atom and volumes by 2% on average. Its competing phases and elements may have used any of our builds. Put on one zero, their energies agreed within 0.13 meV per atom in nine of ten, but about one magnetic run in fifty ended in another state."}, "notes": ["A learned potential took the relaxation's first steps, and DFT finished it. No distortion of lower symmetry was looked for, except any that an order of spins or orbitals brings, so the crystal may be unstable against one.", "The hull is built from a list of measured and predicted phases of these elements, in the same method. Most of those were relaxed by a learned potential and then loosely by DFT, which in a few left the potential's cell as it was.", "In our tests the cohesive energies of 22 transition metals missed by 0.4 eV per atom on average, and a compound carries its elements' errors in proportion.", "The states at the Fermi level are averaged over about 0.1 eV.", "The formation energy is relative to bcc W, antiferromagnetic δ-Mn (lower in r²SCAN than its usual form) and fcc Al.", "Our list of phases has no other structure of this formula, so none was compared."], "caution": "Some of these results are doubtful; see the notes after them.", "structure": {"cell": {"a": 2.967, "c": 9.169}, "sites": [["W", "2a", 0, 0, 0], ["Mn", "2a", 0, 0, 0.3536], ["Al", "2a", 0, 0, 0.6911]], "relaxed_in": "r²SCAN", "before_relaxation": {"source": "a calculated one from the Alexandria database", "space_group": "I4mm", "cell": {"a": 2.988, "c": 9.214}, "sites": [["W", "2a", 0, 0, 0], ["Mn", "2a", 0, 0, 0.3528], ["Al", "2a", 0, 0, 0.6906]]}}, "values": {"formation_energy_eV_per_atom": -0.01, "energy_above_hull_meV_per_atom": 206, "cohesive_energy_eV_per_atom": 4.94, "band_gap_eV": 0.0, "states_at_fermi_level_per_eV_per_atom": 0.4, "unenhanced_sommerfeld_coefficient_mJ_per_K2_per_mol_of_atoms": 0.94, "density_g_per_cm3": 10.93, "volume_Å3_per_atom": 13.45, "magnetic_order": "antiferromagnetic", "kind_of_order_is_decided_in_this_method": false, "net_moment_μB_per_formula_unit": 0.0, "formation_energy_with_spin_orbit_eV_per_atom": -0.002, "band_gap_with_spin_orbit_eV": 0.0, "states_at_fermi_level_with_spin_orbit_per_eV_per_atom": 0.38, "dimensions_of_bonding": 3, "is_polar": true, "nearest_neighbours_Å": {"W–Mn": 2.49, "Mn–Al": 2.57}, "neighbours": {"W": "5 Mn (4 at 2.49 and 1 at 3.24 Å), 5 Al (4 at 2.73 and 1 at 2.83 Å) and 4 W at 2.97 Å", "Mn": "5 W (4 at 2.49 and 1 at 3.24 Å), 4 Al at 2.57 Å and 4 Mn at 2.97 Å [1 more Al at 3.09 Å]", "Al": "4 Mn at 2.57 Å, 5 W (4 at 2.73 and 1 at 2.83 Å) and 4 Al at 2.97 Å"}, "lowest_mixture_of_other_formulas": [{"formula": "MnAl", "space_group": "P4/mmm", "share_of_atoms": 0.667, "formation_energy_eV_per_atom": -0.324, "structure_is_from": "the Materials Project"}, {"formula": "W", "share_of_atoms": 0.333}], "energy_above_that_mixture_meV_per_atom": 206}, "notes_on_the_results": {"notes": ["The values with spin–orbit coupling rest on a further run, with no atom moved and the spins started along c. All the others leave it out. The coupling's change in the states at the Fermi level is only rough, above all near a band's edge, since its tetrahedra aren't corrected for the bands' curvature.", "The magnetic order is undecided, since the lowest states are too close to rank with confidence. DFT often gives a metal weak moments that the real one lacks, so this one's may not be real."]}, "run_times": {"relaxation_and_ground_state": ["The learned potential PET-OMat, first guess at the structure, which DFT may not use (3 atoms): 12 s on 4 vCPUs (AMD EPYC).", "r²SCAN single point, 12 runs: from 5 s (3 atoms, 1,125 k-points, light settings) to 26 s (6 atoms, 588 k-points, spin-polarised, light settings) on 4 vCPUs (AMD EPYC), summing to 2.2 min.", "r²SCAN single point, 4 runs (spin-polarised): from 9 s (6 atoms, 576 k-points, light settings) to 54 s (12 atoms, 2,048 k-points) on 16 vCPUs (AMD EPYC), summing to 1.9 min.", "r²SCAN relaxation, 3 runs (3 atoms): from 10 s (972 k-points, 6 steps) to 16 s (800 k-points, spin-polarised, 7 steps) on 4 vCPUs (AMD EPYC), summing to 40 s.", "r²SCAN relaxation, 6 runs: from 15 s (3 atoms, 6,561 k-points, 6 steps) to 78 s (12 atoms, 2,048 k-points, spin-polarised, 7 steps) on 16 vCPUs (AMD EPYC), summing to 3.1 min.", "r²SCAN single point, 6 runs (spin-polarised): from 13 s (3 atoms, 972 k-points, light settings) to 29 min (12 atoms, 2,048 k-points) on 4 vCPUs, summing to 76 min.", "r²SCAN relaxation (12 atoms, 288 k-points, 7 steps): 78 s on 4 vCPUs (Intel Xeon).", "r²SCAN single point (12 atoms, 2,048 k-points): 70 s on 4 vCPUs (Intel Xeon).", "r²SCAN single point with band energies (12 atoms, 2,048 k-points, bands at 218 k-points, spin-polarised): 88 s on 16 vCPUs (AMD EPYC).", "r²SCAN single point with density of states (12 atoms, 144 k-points, 1,152-point k-mesh for the density of states, spin-polarised): 15 s on 16 vCPUs (AMD EPYC).", "r²SCAN+SOC single point with density of states (12 atoms, 144 k-points, 1,152-point k-mesh for the density of states): 49 s on 16 vCPUs (AMD EPYC).", "Together these used 7.5 vCPU-hours."]}}